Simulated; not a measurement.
{"formula": "SrVO3", "space_group": "Pm-3m", "property": "surface energy and work function", "of": {"face": "(2 1 1)", "termination": "half a plane of O, with SrVO at 0.78 Å beneath it as cut"}, "method": {"name": "r²SCAN on a slab", "program": "dft", "known_error": "In our r²SCAN tests on four faces of Fe and Ni, work functions were 0.25 to 1.0 eV too low, and Fe's mean surface energy matched measurement; other magnets' are untested."}, "notes": ["The slab was started in the crystal's magnetic order, and no other was tried at the face.", "The surface stress is rough: in our test on one face of a metal, it went from 0.8 to 1.9 N/m with the mesh and the thickness.", "The moments are sizes, for each element's outermost atoms, however deep those lie. Each is within a sphere whose radius is about 0.4 of its atom's shortest bond, so a change in that bond at the face changes the value by that alone.", "The cut leaves half of one plane on each side, and a face that ends in a whole plane can have very different values.", "The cut breaks 27.7 Sr–O (2.72 Å) and 11.1 V–O (1.92 Å) bonds per nm², for the two new faces together.", "In r²SCAN+U (U = 1 eV on V) the crystal is a metal. Here it's relaxed and cut without the U, since our slabs can't be started from the orbitals that it fills with one. The slab's d or f electrons may still have settled in other orbitals than the crystal's, which isn't checked directly.", "The slab's atoms weren't shaken in DFT, so any distortion that orders the orbitals at the face may have been missed. In our tests with a U on six faces whose ions have a choice of orbitals, shaking lowered two surface energies, by 12 and 23%.", "The slab is bare and stoichiometric. A learned potential (PET-OMat) chose its cut and starting positions, from which r²SCAN relaxed it, with its middle held. A reconstruction may have been missed, and no other thickness was tried.", "The remaining notes are on the crystal's structure and ground state.", "Without a U, r²SCAN can turn an insulating oxide or halide with moments into a metal.", "r²SCAN can give a metal moments that are too large, or that the real one lacks, and can choose the wrong order."], "caution": "Some of these results are doubtful; see the notes after them.", "structure": {"cell": {"a": 3.841}, "sites": [["Sr", "1a", 0, 0, 0], ["V", "1b", 0.5, 0.5, 0.5], ["O", "3c", 0, 0.5, 0.5]], "relaxed_in": "r²SCAN", "starting_structure": "a measured one from the Crystallography Open Database", "slab": {"atoms": 35, "thickness_A": 11.0, "surface_cell": {"a": 5.43, "b": 6.65, "gamma": 90.0}}}, "values": {"surface_energy_J_per_m2": 1.02, "work_function_eV": 3.89, "tensile_surface_stress_averaged_over_directions_N_per_m": -0.5, "outer_atoms_move_out_from_slab_middle_A": {"O": 0.4}, "moment_within_spheres_of_topmost_atoms_μB": {"V": 0.31}, "their_moment_within_spheres_in_the_crystal_μB": {"V": 0.82}}, "ground_state": {"method": "r²SCAN", "program": "dft", "energy_above_hull_meV_per_atom": 0, "magnetic_order": "ferromagnetic"}, "notes_on_the_results": {"notes": ["Relaxing moves O atoms by up to 1.4 Å, so the values are of a face that has rearranged, and may no longer end as it was cut.", "Relaxed in the learned potential, the crystal itself gains a little by distorting, which may have lowered this surface energy by up to 0.05 J/m².", "The remaining notes are on the crystal's structure and ground state.", "The V ions lie on a symmetry axis and, by a rough count from the net moment, may have their d level partly filled, and no run started from a Jahn–Teller distortion that alternates from ion to ion. So r²SCAN could have missed a gap that needs such a distortion, or an order of the orbitals or charges."]}, "run_times": {"this_property": ["The learned potential PET-OMat, first guess at the structure, which DFT may not use (5 atoms): 12 s on 4 vCPUs (AMD EPYC).", "The learned potential PET-OMat, screening and relaxations of candidate slabs, 3 runs (at most 96 atoms): from 31 s (1 face) to 4.2 min (7 faces) on 16 vCPUs, summing to 5.3 min.", "r²SCAN relaxation in a fixed cell, 3 runs (spin-polarised, cell with vacuum): from 1.9 min (15 atoms, 100 k-points, 7 steps) to 13 min (35 atoms, 42 k-points, 11 steps) on 16 vCPUs (Intel Xeon), summing to 20 min.", "r²SCAN single point, 3 runs (spin-polarised, cell with vacuum): from 26 s (15 atoms, 225 k-points) to 9.5 min (35 atoms, 90 k-points) on 16 vCPUs, summing to 14 min.", "r²SCAN single point, 3 runs (5 atoms, spin-polarised): from 68 s (3,825 k-points) to 3.9 min (3,780 k-points) on 4 vCPUs (Intel Xeon), summing to 8.4 min.", "Together these used 11 vCPU-hours.", "These runs were for 3 cuts of its faces together."]}}